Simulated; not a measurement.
{"formula": "Na2AgSb", "space_group": "Cmcm", "property": "refractive index and optical absorption", "method": {"name": "r²SCAN+rVV10 by independent particles, moved to HSE06's gap, without excitons, local fields, phonons or spin–orbit coupling", "program": "dft", "known_error": "In our tests on 54 crystals with direct gaps over 1.2 eV, it missed the refractive index measured below the gap by 3% on average, while Abbe numbers were about a quarter too high, and absorption near the edge was often only half the measured."}, "notes": ["If p, d or f levels of Sb form a band edge, spin–orbit coupling mixes them, which can shrink the spread between polarisations.", "The onsets share the error of HSE06's gap. In our tests on 80 compounds of Cu or Ag, HSE06 missed the measured gap by 0.35 eV on average, and was usually too narrow.", "Coordinates of k are in the reciprocal axes of the conventional cell.", "The remaining notes are on the crystal's structure and ground state.", "Without spin–orbit coupling, a narrow gap in r²SCAN+rVV10 of a compound of Sb, Te, Hg or Tl can be too wide as well as too narrow."], "caution": "The crystal's structure or ground state is in some doubt; see the notes after the results.", "structure": {"cell": {"a": 9.162, "b": 7.866, "c": 5.701}, "sites": [["Na", "8g", 0.1776, 0.3509, 0.25], ["Ag", "4a", 0, 0, 0], ["Sb", "4c", 0, 0.7084, 0.25]], "relaxed_in": "r²SCAN+rVV10", "starting_structure": "a measured one from the Crystallography Open Database"}, "values": {"refractive_index_at_long_wavelengths": 3.28, "electronic_permittivity": 10.7, "refractive_index_at_589_nm": 4.06, "refractive_index_at_589_nm_by_polarisation": {"along a": 3.38, "along b": 5.2, "along c": 3.52}, "birefringence_at_long_wavelengths": 0.763, "birefringence_at_589_nm": 1.819, "abbe_number": null, "onset_of_direct_absorption_at_1_per_μm_eV": 1.42, "onset_above_band_gap_eV": 0.36, "onset_of_direct_absorption_at_10_per_μm_eV": 1.63, "direct_absorption_at_589_nm_per_μm": 28, "efficiency_of_an_ideal_solar_cell_0.5_μm_thick_by_direct_absorption_percent": 25.2}, "ground_state": {"method": "r²SCAN+rVV10", "program": "dft", "energy_above_hull_meV_per_atom": 0, "magnetic_order": "none"}, "notes_on_the_results": {"notes": ["Every transition is moved up by 0.17 eV, which makes the least direct gap 1.15 eV, as in HSE06. The band gap in HSE06 is 1.06 eV, and without phonons nothing is absorbed between the two.", "The transition across r²SCAN+rVV10's least direct gap, at the zone-boundary point k = (1, 0, 0), is allowed: its Kane energy 2|p|²/m is 1.02 eV, as a mean over polarisations (3.1 along a, 0.00 along b and 0.00 along c).", "Some polarisation reaches 1 per μm at 1.18 eV, and at 1.68 eV all of them do, a spread of 0.51 eV. By axis, it is first reached at 1.18 eV along a, 1.68 eV along b and 1.43 eV along c.", "Up to 8 eV, the mean ε₂, smoothed, has a peak of 17 at 2.6 eV.", "Light of 589 nm lies above the direct gap, so the index there is the real part of a complex one, which we haven't tested and which can change fast with the wavelength. The mean index doesn't rise from 656 nm to 486, where it is 4.04 and 3.93, so it has no Abbe number.", "Sunlight (AM1.5G) offers 45.1 mA/cm² above the band gap of 1.06 eV, of which a film 500 nm thick on a mirror, with no reflection at its front, absorbs 35.8 by direct transitions. With only the radiative loss of a perfect absorber with that gap, a film's efficiency would be 25.2%.", "Spin–orbit coupling, which is left out, narrows the band gap by 0.05 eV, but hardly changes the least direct one.", "The remaining notes are on the crystal's structure and ground state.", "Learned potentials relaxed some other structures of this formula and put them higher, and DFT didn't calculate them, so one may still be lower."]}, "run_times": {"this_property": ["HSE06 single point with band energies (8 atoms, 105 k-points, bands at 8 k-points): 29 s on 16 vCPUs (AMD EPYC).", "r²SCAN+rVV10 single point with independent-particle optics, 2 runs (8 atoms, 150 k-points): 21 s (1 k-point for the optics, 13 empty bands) and 3.1 min (38 empty bands) on 4 vCPUs (AMD EPYC).", "Together these used 22 vCPU-minutes."]}}